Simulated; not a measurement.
{"formula": "NaYbCl4", "space_group": "P2/c", "property": "refractive index and optical absorption", "method": {"name": "r²SCAN+rVV10 by independent particles, moved to HSE06's gap, without excitons, local fields, phonons or spin–orbit coupling", "program": "dft", "known_error": "We have no test on compounds of ytterbium, and in our tests on 54 other crystals with direct gaps over 1.2 eV, it missed the refractive index measured below the gap by 3% on average."}, "notes": ["Spin–orbit coupling, which is left out, splits a partly filled f shell, and may change the gap and this spectrum markedly.", "The onsets share the error of HSE06's gap. We have no test on such magnets, and in our tests on 44 magnetic insulators of 3d metals HSE06 missed the measured gap by 0.7 eV on average.", "The remaining notes are on the crystal's structure and ground state.", "r²SCAN binds trivalent Yb too weakly, by about 0.6 eV for each Yb atom beyond its usual error, and divalent YbCl₂ by 0.4, in our tests against measurement. It also puts Yb's filled 4f levels too high, which narrows the gap of a compound of divalent Yb or closes it.", "Beside the open 4f shell of trivalent Ce, Eu or Yb, the gap in r²SCAN+rVV10 usually opens at the 4f levels, and was 4 to 8 times too narrow in our tests on five oxides.", "r²SCAN+rVV10 can choose the wrong magnetic order, or give one to a crystal that really has none."], "caution": "Some of these results are doubtful; see the notes after them.", "values": {"refractive_index_at_long_wavelengths": 1.69, "electronic_permittivity": 2.85, "refractive_index_at_589_nm": 1.73, "refractive_index_at_589_nm_by_polarisation": {"at 36° from c": 1.69, "at 4° from b": 1.74, "at 37° from a": 1.75}, "birefringence_at_long_wavelengths": 0.045, "birefringence_at_589_nm": 0.06, "abbe_number": 17, "onset_of_direct_absorption_at_1_per_μm_eV": 3.26, "onset_above_band_gap_eV": 0.01, "onset_of_direct_absorption_at_10_per_μm_eV": 3.28, "direct_absorption_at_589_nm_per_μm": 0, "efficiency_of_an_ideal_solar_cell_0.5_μm_thick_by_direct_absorption_percent": 2.5}, "structure": {"cell": {"a": 6.115, "b": 7.608, "c": 6.719, "beta": 91.77}, "sites": [["Na", "2e", 0, 0.1414, 0.25], ["Yb", "2f", 0.5, 0.6507, 0.25], ["Cl", "4g", 0.2483, 0.1239, 0.5919], ["Cl", "4g", 0.2695, 0.393, 0.07]], "relaxed_in": "r²SCAN+rVV10", "starting_structure": "a guess, made by putting other elements into another crystal's structure, and relaxing or resizing it with learned potentials"}, "ground_state": {"method": "r²SCAN+rVV10", "program": "dft", "energy_above_hull_meV_per_atom": 0, "magnetic_order": "antiferromagnetic", "kind_of_order_is_decided_in_this_method": false}, "notes_on_the_results": {"notes": ["The shift to HSE06's gap, of 2.66 eV, is probably set by d or f levels. It would then be false for the other transitions, and this spectrum far from the real one.", "Every transition is moved up by 2.66 eV, which makes the least direct gap 3.26 eV, as in HSE06. That is also its band gap, to within 0.02 eV.", "The transition across r²SCAN+rVV10's least direct gap is forbidden or nearly so: its Kane energy 2|p|²/m is under 0.01 eV. No transition at that point up to 3.0 eV higher has a mean Kane energy of 1 eV. But absorption is strong just above that gap, so the transition across the least direct gap doesn't describe the edge.", "The polarisations' onsets lie close together: their spread, from where one reaches 1 per μm to where all do, is 0.01 eV.", "Up to 10 eV, the mean ε₂, smoothed by 0.1 eV, has peaks of 1.3 at 3.4 eV, 0.31 at 6.1 eV and 4.2 at 9.5 eV.", "The shift exceeds the gap that it corrects, so the strength of the absorption near the edge is uncertain. Where that absorption is strong, the index is uncertain too, even at long wavelengths. In a magnet one shift for all transitions is crude, and those within an ion's own shell, which colour many such crystals, are missing. r²SCAN+rVV10 misplaces the f levels of Yb, so the transitions from or to them are unreliable.", "The remaining notes are on the crystal's structure and ground state.", "The magnetic order is undecided, since the states that were compared may fill their orbitals differently.", "Against the structure on which the magnetic orders were first compared, the lowest one's relaxation strains the crystal by up to 2.0% and shifts atoms by up to 0.04 Å."]}, "run_times": {"this_property": ["HSE06 single point with band energies (24 atoms, 16 k-points, bands at 8 k-points, spin-polarised): 25 min on 32 vCPUs (Intel Xeon).", "r²SCAN+rVV10 single point with independent-particle optics, 2 runs (24 atoms, 64 k-points, spin-polarised): 4.8 min (1 k-point for the optics, 57 empty bands) and 71 min (133 empty bands, k·p interpolation between the k-points) on 16 vCPUs (Intel Xeon).", "Together these used 34 vCPU-hours."]}}